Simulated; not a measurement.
{"formula": "Cs2CdPH", "space_group": "P2_1/m", "property": "orbital make-up of the electronic states", "method": {"name": "r²SCAN+rVV10, with Löwdin's projections of the states", "program": "our DFT code", "known_error": "In our tests on 61 crystals, our DFT code and VASP agreed within 0.05 eV on a centre and 1 point on a share nine times in ten, but another choice of orbitals often changes a share by 10 to 60% of itself, and typically moves a centre by 0.1 eV, or by 0.3 for an early metal's d and 0.7 for a metal's p."}, "notes": ["Our DFT code projects the states on free atoms' orbitals, made orthogonal by Löwdin's method, and our own script averages over energy, so counts and shares are approximate.", "A shell's centre is the mean energy of the middle 80% of its filled states, over all its element's atoms, and its marks are the means around their 10% and 90% points. Its count includes its share of the bonds, so a formally empty shell has one too.", "In our tests against measurement (in arXiv:1505.05245 and arXiv:2007.11150), r²SCAN put the d states of Zn and Cd 1.6 to 3.2 eV too high.", "Energies are from the valence-band top, and states are counted down to −12 eV, or −17 for Cs 5p, Cd 4d and P 3p. A shell may have gaps between its marks, so its centre is a mean and needn't be a level. Weight in a distant band can pull a mark far out, and the centre too.", "The shares of the highest filled and the lowest empty state are means over any states that are degenerate with them. Those within 0.3 eV can differ, since a flatter band nearby can outweigh that state.", "The empty d shell of Cs isn't projected on, so the other atoms' shares take in part of that weight.", "These states are calculated without spin–orbit coupling, which would split Cs 5p.", "The remaining notes are on the crystal's structure and ground state.", "The gap in r²SCAN+rVV10 is typically 20 to 30% too narrow, by our tests."], "caution": "Some of these results are doubtful; see the notes after them.", "structure": {"cell": {"a": 7.664, "b": 4.372, "c": 10.094, "beta": 109.47}, "sites": [["Cs", "2e", 0.1685, 0.25, 0.4034], ["Cs", "2e", 0.2168, 0.25, 0.9465], ["Cd", "2e", 0.5347, 0.25, 0.7448], ["P", "2e", 0.6374, 0.25, 0.289], ["H", "2e", 0.7953, 0.25, 0.8182]], "relaxed_in": "r²SCAN+rVV10", "starting_structure": "a calculated one from the Alexandria database"}, "values": {"filled_shells": {"Cs 5p": {"electrons_per_atom": 6.0, "centre_eV": -9.21, "lower_mark_eV": -9.7, "upper_mark_eV": -8.7}, "Cd 4d": {"electrons_per_atom": 10.0, "centre_eV": -8.27, "lower_mark_eV": -8.9, "upper_mark_eV": -7.6}, "P 3p": {"electrons_per_atom": 4.7, "centre_eV": -0.71, "lower_mark_eV": -3.2, "upper_mark_eV": -0.1}, "H 1s": {"electrons_per_atom": 1.6, "centre_eV": -3.0, "lower_mark_eV": -6.1, "upper_mark_eV": -0.7}}, "shares_within_0.3_eV_of_the_valence_band_top_percent": {"P 3p": 84, "H 1s": 3, "Cd 4d": 2, "the rest": 11}, "shares_within_0.3_eV_of_the_conduction_band_bottom_percent": {"P 3p": 5, "the rest": 95}, "shares_of_the_highest_filled_state_percent": {"P 3p": 91, "Cd 4d": 1, "the rest": 7}, "shares_of_the_lowest_empty_state_percent": {"P 3p": 5, "the rest": 95}}, "ground_state": {"method": "r²SCAN+rVV10", "program": "our DFT code", "energy_above_hull_meV_per_atom": 32, "magnetic_order": "none"}, "notes_on_the_results": {"notes": ["The highest energy at which Cs 5p holds most of the states is −8.84 eV, and the next band begins 0.35 eV above that.", "The rest of the states lies in shells that aren't named, such as most elements' outer s, or in no orbital, as between the atoms. At the conduction-band bottom it is so large that the named shells are a poor description. Most metals' empty p shells aren't projected on, so their neighbours' counts and shares take in part of that weight."]}, "run_times": {"this_property": ["Our DFT code, r²SCAN+rVV10 single point with density of states (10 atoms, 72 k-points, 624-point k-mesh for the density of states): 36 s on 16 vCPUs (Intel Xeon)."]}}